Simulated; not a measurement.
{"formula": "Cu2O(SeO4)", "space_group": "C2/m", "property": "magnetic ground state among collinear orders", "method": {"name": "r²SCAN", "program": "dft", "known_error": "On insulators without a U in our tests, it told rightly whether a magnet has a net moment or is an antiferromagnet in 124 of 135, missed measured ordered moments by 0.4 μB on average, and gave an order to 9 of 22 that really have none. Its competing phases and elements may have used one too. Put on one zero, their energies agreed within 0.13 meV per atom in nine of ten, but about one magnetic run in fifty ended in another state."}, "notes": ["The moments are spins alone, and a site's is that within a sphere whose radius is about 0.4 of its atom's shortest bond.", "A label such as Cu1 counts that element's sites, in the structure's order."], "caution": "Some of these results are doubtful; see the notes after them.", "structure": {"cell": {"a": 9.449, "b": 6.396, "c": 7.875, "beta": 121.89}, "sites": [["Cu", "4e", 0.25, 0.25, 0], ["Cu", "4i", 0.0653, 0, 0.2088], ["Se", "4i", 0.4008, 0, 0.6836], ["O", "4i", 0.1528, 0, 0.0258], ["O", "4i", 0.2878, 0, 0.4387], ["O", "4i", 0.2982, 0, 0.7972], ["O", "8j", 0.0232, 0.2886, 0.749]], "relaxed_in": "r²SCAN", "starting_structure": "a calculated one from the Open Quantum Materials Database"}, "values": {"magnetic_order": "antiferromagnetic", "kind_of_order_is_decided_in_this_method": true, "net_moment_μB_per_formula_unit": 0.0, "site_moments_μB": {"Cu1": [0.63, -0.63], "Cu2": [0.64, -0.64], "O1": [0.2, -0.2], "O4": [0.06, -0.06, 0.02, -0.02]}, "list_of_orders": [{"order": "the ground state's order (spins opposed in none of the Cu2–Cu2 pairs at 2.86 Å, half of the Cu1–Cu2 pairs at 2.98 Å, none of the Cu1–Cu1 pairs at 4.73 Å and all of the Cu2–Cu2 pairs at 5.16 Å)", "energy_meV_per_magnetic_atom": -13.5}, {"order": "spins opposed in none of the Cu2–Cu2 pairs at 2.86 Å, half of the Cu1–Cu2 pairs at 2.98 Å, none of the Cu1–Cu1 pairs at 4.73 Å and none of the Cu2–Cu2 pairs at 5.16 Å", "energy_meV_per_magnetic_atom": -12.5}, {"order": "spins opposed in none of the Cu2–Cu2 pairs at 2.86 Å, all of the Cu1–Cu2 pairs at 2.98 Å, none of the Cu1–Cu1 pairs at 4.73 Å and none of the Cu2–Cu2 pairs at 5.16 Å", "energy_meV_per_magnetic_atom": -11.9}, {"order": "spins opposed in all of the Cu2–Cu2 pairs at 2.86 Å, half of the Cu1–Cu2 pairs at 2.98 Å, all of the Cu1–Cu1 pairs at 4.73 Å and all of the Cu2–Cu2 pairs at 5.16 Å", "energy_meV_per_magnetic_atom": -8.7}, {"order": "parallel spins", "energy_meV_per_magnetic_atom": 0}]}, "ground_state": {"method": "r²SCAN", "program": "dft", "energy_above_hull_meV_per_atom": 18}, "notes_on_the_results": {"notes": ["By their coarse meshes of k-points, the list's energies can be several meV off.", "Spins are parallel out to 2.84 Å, and opposed in half of the Cu1–Cu2 pairs at 2.99 Å and in all of the Cu1–Cu1 pairs at 3.20 Å. The spins form (010) layers 1.6 Å apart, two up and two down.", "This is the lowest state found from 15 collinear starts. The list's distances and energies, per Cu, are from rougher runs with fewer k-points, on the structure relaxed from parallel spins. With the two compared states relaxed and with the full k-points, this state lies 16.6 meV per Cu below parallel spins. In rougher runs, whose k-points may differ, another magnetic order has nearly the lowest one's energy, and a gap in r²SCAN that is about 0.3 eV narrower. The list leaves out further states, from −10.9 up.", "In its magnetic order, a distortion shifts atoms by up to 0.02 Å, which is averaged out in the structure that is given.", "Without a U, the gap in r²SCAN of a compound with moments on an open d shell can be several times too narrow."]}}